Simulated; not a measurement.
{"formula": "MgMn6Sn6", "space_group": "P6/mmm", "property": "altermagnetism and spin splitting", "method": {"name": "r²SCAN", "program": "dft", "known_error": "Its classing of a given order agreed with a second analysis for all 137 antiferromagnets in our tests, so it is as sure as the calculated order and structure."}, "notes": ["The values leave out spin–orbit coupling.", "The remaining notes are on the crystal's structure and ground state.", "r²SCAN puts grey tin, the reference for Sn, about 0.1 eV per atom too far below white tin, the metal (against the real difference in Mehl et al., arXiv:2010.07168). So a metal's formation energy can be about 0.1 eV too high for each Sn atom, as our fit to measured intermetallics also finds, with a wide scatter. That changes its energy above the hull only where elemental Sn is a competing phase.", "r²SCAN can give a metal moments that are too large, or that the real one lacks, and can choose the wrong order.", "r²SCAN's large moments on Mn made several metals' volumes over 5% too large in our tests."], "caution": "The crystal's structure or ground state is in some doubt; see the notes after the results.", "values": {"is_altermagnet": false, "largest_spin_moment_within_a_sphere_μB": 3.68, "best_other_order_less_best_altermagnet_meV_per_magnetic_atom": -93}, "measured": ["Measured: ordered moment 2.29 μB (single crystal, for Mn, 5 K, single-crystal neutron diffraction).", "Measured: ordered moment 2.32 μB (powder, for Mn, 2 K, neutron diffraction)."], "structure": {"cell": {"a": 5.631, "c": 9.034}, "sites": [["Mg", "1a", 0, 0, 0], ["Mn", "6i", 0.5, 0, 0.2492], ["Sn", "2c", "1/3", "2/3", 0], ["Sn", "2d", "1/3", "2/3", 0.5], ["Sn", "2e", 0, 0, 0.329]], "relaxed_in": "r²SCAN", "starting_structure": "a calculated one from the Materials Project"}, "ground_state": {"method": "r²SCAN", "program": "dft", "energy_above_hull_meV_per_atom": 25, "magnetic_order": "antiferromagnetic"}, "notes_on_the_results": {"notes": ["In the calculated order, spins are opposed in 1/3 of the Mn–Mn pairs at 2.82 Å. The real crystal's pattern can be another.", "It isn't an altermagnet, since a translation takes one spin's atoms to the other's, which makes the two spins' bands the same at every k-point. Of the orders that were searched, the best altermagnet lies 93 meV per Mn higher. That compares the best order of each sort on the structure and k-points of the search's rougher runs, and so leaves out what each gains by relaxing.", "The remaining notes are on the crystal's structure and ground state.", "In its magnetic order, a distortion strains the crystal by up to 0.3% and shifts atoms by up to 0.07 Å, which is averaged out in the structure that is given."]}}